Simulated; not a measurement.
{"formula": "GdB6", "space_group": "Pm-3m", "property": "the elastic constants, and the bulk, shear and Young's moduli, in a hybrid", "method": {"name": "small strains in a hybrid, starting from the crystal as relaxed in r²SCANh", "program": "dft", "run_in": "r²SCANh", "in_general": "The crystal is strained slightly along each independent direction, in the hybrid that relaxed it and its own magnetic order. Each cell's atoms are relaxed on a coarse k-mesh, and r²SCAN's change of stress on a fine one corrects for that, except in a magnetic or correlated insulator, or where a strain nearly closes r²SCAN's gap. The moduli are Hill's means at 0 K. The DFT code relaxes the crystal and each strained cell's atoms, and gives the stresses. Our own scripts combine them and fit the constants."}, "caution": "Some of these results are doubtful; see the notes after them.", "structure": {"cell": {"a": 4.095}, "sites": [["Gd", "1a", 0, 0, 0], ["B", "6f", 0.1994, 0.5, 0.5]], "relaxed_in": "r²SCANh", "starting_structure": "a measured one from the Crystallography Open Database"}, "values": {"bulk_modulus_in_GPa": 183, "shear_modulus_in_GPa": 106, "Young's_modulus_in_GPa": 266}, "notes_on_the_results": {"notes": ["The DFT code strained the relaxed crystal in r²SCANh. Its largest moment is 7.06 μB. Its stresses are corrected for a coarse k-mesh by runs of r²SCAN. r²SCAN has next to no gap there, so that correction is rough. With unscreened exchange a metal's shear constants may be further off.", "Elastic constants in GPa (atoms relaxed under strains of about 2%, averaged over magnetic domains): C₁₁ = 495, C₁₂ = 26.6, C₄₄ = 57.9.", "A polycrystal, by Hill's mean: bulk modulus 183 GPa, shear modulus 106 GPa, Young's modulus 266 GPa, Poisson's ratio 0.26. The crystal is so anisotropic that the mean is only a rough guide, since Reuss's and Voigt's bounds put the shear modulus between 82.8 and 128 GPa.", "With 175 k-points on the coarse mesh in place of 108, the bulk and shear moduli are 183 and 105 GPa, and single strains' stiffnesses move by up to 3%.", "Held at the hybrid's lattice and not its own, and with its atoms relaxed, r²SCAN gives a bulk modulus of 181 GPa and a shear modulus of 103 GPa."], "on_the_method": {"caveats": ["The DFT code strained the relaxed crystal in r²SCANh. Its largest moment is 7.06 μB. Its stresses are corrected for a coarse k-mesh by runs of r²SCAN.", "r²SCAN has next to no gap there, so that correction is rough. With unscreened exchange a metal's shear constants may be further off.", "With 175 k-points on the coarse mesh in place of 108, the bulk and shear moduli are 183 and 105 GPa, and single strains' stiffnesses move by up to 3%."]}}, "run_times": {"this_calculation": ["r²SCAN relaxation in a fixed cell for the elastic constants, 5 runs (14 atoms, 1,400 k-points, spin-polarised): from 90 s (3 steps) to 3.6 min (5 steps) on 16 vCPUs, summing to 14 min.", "r²SCANh relaxation in a fixed cell for the elastic constants, 5 runs (14 atoms, 108 k-points, spin-polarised, 4 steps): 3.0 to 6.8 min each on 16 vCPUs, summing to 26 min.", "r²SCAN single point for the elastic constants, 7 runs (14 atoms, spin-polarised): from 12 s (108 k-points) to 41 s (175 k-points) on 4 vCPUs, summing to 3.1 min.", "r²SCAN single point for the elastic constants, 7 runs (14 atoms, spin-polarised): from 15 s (175 k-points) to 1.9 min (1,400 k-points) on 16 vCPUs, summing to 6.5 min.", "r²SCANh single point for the elastic constants, 4 runs (14 atoms, 175 k-points, spin-polarised): 99 s to 3.0 min each on 16 vCPUs, summing to 9.4 min.", "Together these used 15 vCPU-hours."]}}